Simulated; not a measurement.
{"formula": "Pd5BiAs", "space_group": "P4/mmm", "property": "band gap", "method": {"name": "HSE06, without phonons or spin–orbit coupling", "program": "dft", "known_error": "In our tests HSE06 closed several narrow gaps, of up to 0.3 eV, and an optical one of 0.75 eV. A zero can also be false where the real crystal has a lower symmetry."}, "values": {"band_gap_eV": 0.0, "band_gap_with_spin_orbit_eV": null}, "structure": {"cell": {"a": 4.069, "c": 7.208}, "sites": [["Pd", "1a", 0, 0, 0], ["Pd", "4i", 0, 0.5, 0.2974], ["Bi", "1c", 0.5, 0.5, 0], ["As", "1b", 0, 0, 0.5]], "relaxed_in": "r²SCAN", "starting_structure": "a calculated one, made by putting other elements into a structure from the Materials Project or the Crystallography Open Database and relaxing it with the learned potential PET-OMat"}, "ground_state": {"method": "r²SCAN", "program": "dft", "energy_above_hull_meV_per_atom": 2, "band_gap_eV": 0.0, "band_gap_with_spin_orbit_eV": 0.0, "magnetic_order": "none"}, "notes_on_the_results": {"notes": ["HSE06 with spin–orbit coupling wasn't run, since so plain a metal would have no gap with it either."]}, "run_times": {"this_property": ["HSE06 single point with band energies (7 atoms, 128 k-points, bands at 3 k-points): 50 s on 16 vCPUs (AMD EPYC)."]}}